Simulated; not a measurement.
{"formula": "CrCoSi", "space_group": "Pnma", "property": "surface energy and band edges", "of": {"face": "(0 0 1)", "termination": "Cr, with Si at 0.41 Å beneath it as cut"}, "method": {"name": "r²SCAN on a slab, with HSE06 for the band edges that are marked so", "program": "dft", "known_error": "Magnets with a gap are untested, and on ten faces of other crystals ionisation energies were on average 0.8 eV too low in r²SCAN and 0.4 eV off in HSE06, and up to 1.7 and 1.1 too low."}, "notes": ["The slab was started in the crystal's magnetic order, and no other was tried at the face.", "The band edges given are the crystal's own.", "The surface stress is rough: in our test on one face of a metal, it went from 0.8 to 1.9 N/m with the mesh and the thickness.", "The moments are sizes, for each element's outermost atoms, however deep those lie. Each is within a sphere whose radius is about 0.4 of its atom's shortest bond, so a change in that bond at the face changes the value by that alone.", "The slab's atoms weren't shaken in DFT, so any distortion that orders the orbitals at the face may have been missed. In our tests with a U on six faces whose ions have a choice of orbitals, shaking lowered two surface energies, by 12 and 23%.", "The slab is bare and stoichiometric. A learned potential (PET-OMat) chose its cut and starting positions, from which r²SCAN relaxed it, with its middle held. A reconstruction may have been missed.", "The remaining notes are on the crystal's structure and ground state.", "In an intermetallic compound, boride, carbide or silicide of a transition metal, the gap in r²SCAN can be too wide as well as too narrow.", "r²SCAN can choose the wrong magnetic order, or give one to a crystal that really has none."], "caution": "Some of these results are doubtful; see the notes after them.", "values": {"surface_energy_J_per_m2": 2.64, "ionisation_energy_eV": 4.31, "electron_affinity_eV": 3.95, "ionisation_energy_hse06_eV": 4.14, "electron_affinity_hse06_eV": 3.58, "work_function_eV": 4.2, "gap_at_face_eV": 0.0, "tensile_surface_stress_averaged_over_directions_N_per_m": -0.3, "outer_atoms_move_out_from_slab_middle_A": {"Cr": -0.14}, "moment_within_spheres_of_topmost_atoms_μB": {"Cr": 3.38, "Co": 1.09}, "their_moment_within_spheres_in_the_crystal_μB": {"Cr": 2.72, "Co": 0.31}}, "structure": {"cell": {"a": 5.824, "b": 3.672, "c": 6.71}, "sites": [["Cr", "4c", 0.0205, 0.25, 0.1838], ["Co", "4c", 0.1485, 0.25, 0.5598], ["Si", "4c", 0.2715, 0.25, 0.877]], "relaxed_in": "r²SCAN", "starting_structure": "a calculated one from the Materials Project", "slab": {"atoms": 36, "thickness_A": 20.1, "surface_cell": {"a": 3.67, "b": 5.82, "gamma": 90.0}}}, "ground_state": {"method": "r²SCAN", "program": "dft", "energy_above_hull_meV_per_atom": 0, "magnetic_order": "antiferromagnetic"}, "notes_on_the_results": {"notes": ["The slab has no gap. That may be because its faces have states of their own, but also because its d or f electrons have filled other orbitals than in the crystal, so all its values are doubtful.", "HSE06 was run on a mesh that is coarse for a slab with no gap, so its band edges are less sure.", "The cut breaks 18.7 Cr–Si (2.55 Å) and 9.4 Co–Si (2.25 Å) bonds per nm², besides 28.1 Cr–Co (2.63 to 2.70 Å) and 9.4 Cr–Cr (3.04 Å) contacts, for the two new faces together."]}, "run_times": {"this_property": ["The learned potential PET-OMat, first guess at the structure, which DFT may not use (12 atoms): 8 s on 4 vCPUs (AMD EPYC).", "The learned potential PET-OMat, screening and relaxations of candidate slabs, 4 runs (at most 96 atoms): from 55 s (1 face) to 3.2 min (13 faces) on 16 vCPUs, summing to 6.2 min.", "r²SCAN relaxation in a fixed cell, 9 runs (spin-polarised, cell with vacuum): from 45 s (24 atoms, 24 k-points, 5 steps) to 3.2 min (60 atoms, 50 k-points, 3 steps) on 16 vCPUs (AMD EPYC), summing to 14 min.", "r²SCAN single point, 11 runs (spin-polarised): from 24 s (24 atoms, 18 k-points, cell with vacuum) to 4.9 min (60 atoms, 105 k-points, cell with vacuum) on 16 vCPUs (AMD EPYC), summing to 17 min.", "r²SCAN single point (12 atoms, 1,575 k-points, spin-polarised): 6 s on one H100 GPU.", "HSE06 single point with band energies (12 atoms, 54 k-points, bands at 5 k-points, spin-polarised): 64 s on 16 vCPUs (AMD EPYC).", "HSE06 single point (12 atoms, 54 k-points, spin-polarised): 1.8 min on 16 vCPUs (AMD EPYC).", "r²SCAN single point with band energies, 2 runs (12 atoms, bands at 1 k-point, spin-polarised): 17 s (54 k-points) and 31 s (160 k-points) on 4 vCPUs (AMD EPYC).", "HSE06 single point, 3 runs (spin-polarised, cell with vacuum): from 6.0 min (24 atoms, 24 k-points) to 12 min (36 atoms, 18 k-points) on 16 vCPUs (AMD EPYC), summing to 27 min.", "Together these used 18 vCPU-hours and 6 s of an H100.", "These runs were for 3 cuts of its faces together."]}}